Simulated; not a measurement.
{"step": "SiF3* → SiF2* + F*", "face": "Rh(100)", "about": "Part of a network of reactions for the thermal atomic layer deposition of Rh on itself. The slab was cut from the crystal at rev-vdW-DF2's lattice (a = 3.811 Å), and is 7.6 Å thick, with its lowest 60% of atoms held. In rev-vdW-DF2 its surface energy is 14% above that of the lowest face that was tried, (111). In rev-vdW-DF2's tests of this slab with Cl, CO and an adatom, a finer k-mesh than the energies' moved an energy of adsorption by up to 0.01 eV (0.6%), a wider cell (where the site was the same) by 0.007 eV (0.4%), and more held layers by 0.02 eV (1.1%), where the percentages are of those energies' mean size.", "method": "Plane-wave PAW DFT in our DFT code. rev-vdW-DF2 made the structures and vibrations, from starts that learned potentials proposed, and r²SCAN+rVV10, optB88-vdW and RPBE are single points on those structures. optB88-vdW is close kin to rev-vdW-DF2, so their agreement shows little, and RPBE has no dispersion, so it binds large fragments too weakly. A star marks what is adsorbed. Each fragment is alone in its cell on a clean face, where a film that grows is crowded and rough. Energies are electronic, with no zero-point energy unless they say so. The slab is Rh80, with its lowest 48 atoms held, in a cell of 1.16 nm² by 25 Å, with a dipole correction. Its k-mesh is 2×2 shifted for structures and 3×3 for energies, which are extrapolated from a Gaussian smearing of 0.2 eV. Each energy had a search for lower electronic states. rev-vdW-DF2's also tested for a magnet, and the other methods have spin only where it found one. Wavenumbers are with the slab held still, so by the reduced mass the stretch of a bond to one of its atoms is too low, by up to about half where that atom is much the lighter. Reactants and products are each at their lowest found, and apart, from runs that aren't among those timed here. Atoms count as bonded within 1.22 times the sum of their covalent radii plus 0.1 Å, and hollows of different stacking aren't told apart.", "search": "The learned potential PET-MAD began 18 scans and 40 guesses with the bonds half made, and refined the lowest, which it also tried at 24 other places. Another learned potential climbed from 32 copies of the lowest tops. DFT tried 3 of the lowest paths, and a lower one may exist. Moves between sites and conformers are taken to be faster than the step. One calculator jumped between all these structures, which is the likely cause of any warning on its trajectory's energy.", "known_errors": ["Against 15 barriers of small molecules on Ru, Rh, Ir and NiAl, derived from measurements (three are those of functionals that match molecular beams, one of them RPBE), the mean absolute error was 0.41 eV (46% of the mean size) in rev-vdW-DF2, 0.50 (55%) in r²SCAN+rVV10, 0.35 (39%) in optB88-vdW and 0.16 (18%) in RPBE. On average rev-vdW-DF2 put the 7 from the gas 0.56 eV (77%) too low, the 5 splittings on the surface 0.29 eV (31%) too low and the 3 recombinations 0.28 eV (22%) too high. In rev-vdW-DF2, 29 differences between them of over 0.2 eV (0.87 on average) were 58% off, and 86% had the right sign. So rev-vdW-DF2 missed our pass mark (0.2 eV and 25%, with differences under 50% off and 85% right in sign). RPBE met it. Trends between faces are barely tested. No measured case had a halogen, a precursor or a large ligand, or was on Mo or a silicide.", "A random 162 steps were searched again on PET-MAD alone, about three times as hard and from another seed. In rev-vdW-DF2 its top was over 0.1 eV lower (about 14% of a typical barrier) in 24, and that much higher in 11. Only 10 of the lower ones were converged saddles that lead to the products, and those were at most 0.5 eV lower.", "As a test of the program alone, VASP made r²SCAN+rVV10 single points on the same structures for 1099 steps of smaller fragments without spin. Its barriers differed from our DFT code's by a mean 0.004 eV (0.6% of their mean size), and by at most 0.03."], "outcome": "The top is a saddle that was converged on DFT's forces, with a negative curvature along its mode. DFT relaxations from its two sides gave the structures before and after it. Those could stop at 0.05 eV/Å, so either may be a shelf and no true minimum.", "top_above_the_reactants_eV": {"rev-vdW-DF2": 1.13, "r²SCAN+rVV10": 1.13, "optB88-vdW": 1.16, "RPBE": 1.29, "range": "0.16 eV, 14% of their mean size (0.03 eV without RPBE)"}, "reaction_energy_eV": {"rev-vdW-DF2": 0.69, "r²SCAN+rVV10": 0.65, "optB88-vdW": 0.73, "RPBE": 0.81, "range": "0.16 eV, 22% of their mean size (0.08 eV without RPBE)", "signs": "agree"}, "rates": {"about": "By transition-state theory, at kT/h over the highest in free energy of the top and the two sides, with no tunnelling, diffusion or count of equivalent paths. Where two fragments meet, a constant is per site, and is to be multiplied by both coverages. The adsorbate's atoms vibrate harmonically on a rigid slab, with imaginary modes and those under 50 cm⁻¹ raised to that, which understates the entropy of what is loosely bound.", "°C": [200, 300, 400], "forward": {"rev-vdW-DF2_zero_point_change_to_the_top_eV": -0.04, "rev-vdW-DF2_prefactor_over_the_top_at_300_°C_per_s": "2.1e+12", "log10_rate_constant_per_s": {"rev-vdW-DF2": [0.6, 2.7, 4.2], "r²SCAN+rVV10": [0.7, 2.7, 4.2], "optB88-vdW": [0.3, 2.4, 3.9], "RPBE": [-1.1, 1.3, 3.0], "range": [1.8, 1.4, 1.2], "range_without_RPBE": [0.4, 0.3, 0.3]}}, "backward": {"rev-vdW-DF2_zero_point_change_to_the_top_eV": -0.01, "rev-vdW-DF2_prefactor_over_the_top_at_300_°C_per_s": "2.5e+12", "log10_rate_constant_per_s": {"rev-vdW-DF2": [7.8, 8.6, 9.2], "r²SCAN+rVV10": [7.4, 8.3, 8.9], "optB88-vdW": [7.9, 8.7, 9.2], "RPBE": [7.4, 8.3, 8.9], "range": [0.5, 0.4, 0.3], "range_without_RPBE": [0.5, 0.4, 0.3]}}}, "in_rev-vdW-DF2": {"apart": {"SiF3*": "Si to 1 Rh", "F*": "F to 2 Rh", "SiF2*": "Si to 2 Rh"}, "along_the_path": {"before": {"eV_against_the_top_on_the_structures_mesh": -1.1, "parting_Si2–F4_Å": 1.61, "bonded": "Si to 1 Rh"}, "top": {"eV_against_the_top_on_the_structures_mesh": 0.0, "parting_Si2–F4_Å": 2.42, "bonded": "Si to 2 Rh; F to 2 Rh"}, "after": {"eV_against_the_top_on_the_structures_mesh": -0.39, "parting_Si2–F4_Å": 3.29, "bonded": "Si to 4 Rh; F to 2 Rh"}}, "at_the_top": {"bonds_to_the_slab_Å": {"Si2–Rh(s)": [2.28, 2.43], "F4–Rh(s)": [2.16, 2.21]}, "own_bonds_Å": {"F1–Si2": 1.61, "Si2–F3": 1.6}, "bader_charge_e": -0.14, "bader_charges_e": {"F1": -0.85, "Si2": 2.19, "F3": -0.84, "F4": -0.64}, "work_function_eV": {"clean": 5.37, "with_it": 5.82}, "d_band_centre_of_the_bonded_atoms_when_clean_eV": -1.69, "largest_move_of_a_slab_atom_Å": 0.12, "wavenumbers_cm-1": "128i 41 91 117 160 173 191 225 329 382 829 858", "structure_Å": "F1 0.00 0.00 2.91; Si2 0.37 -1.25 1.97; F3 0.76 -2.36 3.06; F4 -1.50 -2.76 1.72; Rh(s) 1.54 -1.34 0.02; Rh(s) -1.18 -1.29 0.10; Rh(s) -1.19 -4.12 0.06"}}, "run_times": ["a search for a fragment's poses with the learned potential PET-MAD (84 atoms): 437 s on 16 vCPUs (AMD EPYC).", "a search for a step's saddles with the learned potential PET-MAD (84 atoms): 812 s on 16 vCPUs (Intel Xeon).", "rev-vdW-DF2 search for a saddle and its ends in our DFT code, with the learned potential PET-MAD choosing the steps (84 atoms): 1,867 s on 16 vCPUs (Intel Xeon).", "rev-vdW-DF2 relaxation of a slab in our DFT code (80 atoms): 67 s on 16 vCPUs (Intel Xeon).", "rev-vdW-DF2 single point on a slab in our DFT code, with a search for lower electronic states, 3 runs (80 to 84 atoms): 36 to 509 s each on 16 vCPUs (AMD EPYC).", "r²SCAN+rVV10 single point on a slab in our DFT code, with a search for lower electronic states, 2 runs (80 to 84 atoms): 157 to 476 s each on 16 vCPUs (AMD EPYC, Intel Xeon).", "optB88-vdW single point on a slab in our DFT code, with a search for lower electronic states, 2 runs (80 to 84 atoms): 129 to 142 s each on 16 vCPUs (Intel Xeon).", "RPBE single point on a slab in our DFT code, with a search for lower electronic states, 2 runs (80 to 84 atoms): 55 to 153 s each on 16 vCPUs (AMD EPYC, Intel Xeon).", "searches for saddles and their ends with a learned potential, and not DFT (84 atoms): 16 s on one shared H100.", "rev-vdW-DF2 force constants of an adsorbate by finite differences in our DFT code (84 atoms): 612 s on 16 vCPUs (Intel Xeon)."]}